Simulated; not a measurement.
{"formula": "Li6CaCeO6", "space_group": "P-31c", "property": "electric field gradients and quadrupole couplings", "method": {"name": "r²SCAN", "program": "dft", "known_error": "In our tests on 74 crystals, 83 quadrupole couplings of various elements lay typically 10% from the measured ones, and within 25% four times in five, though small ones can be far off."}, "notes": ["The gradients are for atoms at rest. Vzz is the tensor's principal value of largest size. A coupling is the size of eQVzz/h, for the isotope's tabulated quadrupole moment Q (Stone, IAEA, INDC(NDS)-0833, 2021).", "Spin–orbit coupling is left out, which can move the gradients at and beside Ce. In our tests it moved some heavy elements' by next to nothing, and Bi's in Bi₂Se₃ by over half.", "The remaining notes are on the crystal's structure and ground state.", "The gap in r²SCAN is typically 20 to 30% too narrow, by our tests."], "structure": {"cell": {"a": 5.798, "c": 10.649}, "sites": [["Li", "12i", 0.0594, 0.3684, 0.5638], ["Ca", "2a", 0, 0, 0.25], ["Ce", "2c", "1/3", "2/3", 0.25], ["O", "12i", 0.042, 0.3459, 0.3818]], "relaxed_in": "r²SCAN", "starting_structure": "a calculated one from the Materials Project"}, "values": {"sites": {"Li": {"Vzz_1e21_V_per_m2": 0.132, "asymmetry": 0.78, "Vzz_axis": "at 73° to its shortest bond (to O)", "isotope": "7Li", "quadrupole_coupling_size_MHz": 0.128, "highest_NQR_line_MHz": 0.07}, "Ca": {"Vzz_1e21_V_per_m2": -1.08, "asymmetry": 0.0, "isotope": "43Ca", "quadrupole_coupling_size_MHz": 1.07, "highest_NQR_line_MHz": 0.229}, "Ce": {"Vzz_1e21_V_per_m2": -15.7, "asymmetry": 0.0}, "O": {"Vzz_1e21_V_per_m2": 1.53, "asymmetry": 0.5, "isotope": "17O", "quadrupole_coupling_size_MHz": 0.944, "highest_NQR_line_MHz": 0.271}}}, "ground_state": {"method": "r²SCAN", "program": "dft", "energy_above_hull_meV_per_atom": 44, "magnetic_order": "none"}, "run_times": {"this_property": ["r²SCAN single point with electric field gradients (28 atoms, 196 k-points): 9 s on 16 vCPUs (Intel Xeon)."]}}